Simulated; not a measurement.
{"step": "HCN* → CN* + H*", "covered_by": "Si*, 24 in the cell, or 17.7 a nm²", "face": "Mo₃Si(110)", "about": "Part of a network of reactions for the thermal atomic layer deposition of Mo3Si on itself. The slab was cut from the crystal at rev-vdW-DF2's lattice (a = 4.891 Å), and is 6.7 Å thick, with its lowest 44% of atoms held and Si outermost. In rev-vdW-DF2 it had the lowest surface energy of 15 endings of 5 low-index faces that aren't polar, each in its smallest cell, at chemical potentials midway between those of the film's equilibria with its two neighbouring solids. In rev-vdW-DF2's tests of this slab with Cl, CO and an adatom, a finer k-mesh than the energies' moved an energy of adsorption by up to 0.008 eV (0.5%), a wider cell (where the site was the same) by 0.005 eV (0.3%), and more held layers by 0.05 eV (3.1%), where the percentages are of those energies' mean size.", "method": "Plane-wave PAW DFT in our DFT code. rev-vdW-DF2 made the structures and vibrations, from starts that learned potentials proposed, and r²SCAN+rVV10, optB88-vdW and RPBE are single points on those structures. optB88-vdW is close kin to rev-vdW-DF2, so their agreement shows little. RPBE has no dispersion, so it binds large fragments too weakly, to the slab and to each other. A star marks what is adsorbed. Energies are electronic, with no zero-point energy unless they say so. PET-MAD ran with D3 dispersion. The slab is Mo48Si24, with its lowest 32 atoms held, in a cell of 1.35 nm² by 25 Å, with a dipole correction. Its k-mesh is 2×2 shifted for structures and 3×3 shifted for energies, which are extrapolated from a Gaussian smearing of 0.2 eV. Each energy had a search for lower electronic states. rev-vdW-DF2's also tested for a magnet, and the other methods have spin only where it found one. In a bond or a structure the slab's atoms are marked (s) and the layer's (l), and z is from the slab's highest atom under the layer alone. Atoms count as bonded within 1.22 times the sum of their covalent radii plus 0.1 Å, and hollows of different stacking aren't told apart. Wavenumbers are with the slab held still, so by the reduced mass the stretch of a bond to one of its atoms is too low, by up to about half where that atom is much the lighter. The layer is held still too, so the stretch of a heavy atom's bond to one of its light atoms can be several times too low. The layer serves as the surface. Its atoms stay near their places in the lowest arrangement found in which all touch the slab, and none of the slab's moves by over about 1.8 Å. Each energy is taken against that layer alone. Whatever the equation names is added to the whole layer. Whether such a layer would form, or last at a process's temperature, isn't tested here. Each reactant and product is at its lowest found, in a cell of its own with the whole layer.", "the_layer_alone_in_rev-vdW-DF2": {"copies_by_their_bonds": {"Si to 1 Si": 7, "Si to 3 Mo and 2 Si": 5, "Si to 2 Mo and 2 Si": 4, "Si to 1 Mo": 3, "Si to 2 Mo and 1 Si": 2, "Si to 3 Mo and 1 Si": 2, "Si to 3 Mo and 3 Si": 1}, "contacts_of_bonding_length_between_copies": {"Si–Si": 40}}, "search": "The learned potential PET-MAD began 18 scans and 40 guesses with the bonds half made, and refined the lowest. DFT tried 3 of its lowest paths, and a lower one may exist. Moves between sites are taken to be faster than the step.", "known_errors": ["Against 15 barriers of small molecules on Ru, Rh, Ir and NiAl, derived from measurements (three are those of functionals that match molecular beams, one of them RPBE), the mean absolute error was 0.41 eV (46% of the mean size) in rev-vdW-DF2, 0.50 (55%) in r²SCAN+rVV10, 0.35 (39%) in optB88-vdW and 0.16 (18%) in RPBE. On average rev-vdW-DF2 put the 7 from the gas 0.56 eV (77%) too low, the 5 splittings on the surface 0.29 eV (31%) too low and the 3 recombinations 0.28 eV (22%) too high. In rev-vdW-DF2, 29 differences between them of over 0.2 eV (0.87 on average) were 58% off, and 86% had the right sign. So rev-vdW-DF2 missed our pass mark (0.2 eV and 25%, with differences under 50% off and 85% right in sign). RPBE met it. Trends between faces are barely tested. No measured case had a halogen, a precursor or a large ligand, or was on Mo or a silicide.", "That check is of clean faces. Among spectators only two values were checked, water's binding among O on Ru and CO's barrier to burning among O on Rh (with 0.44 of a layer, against the measured 0.5), and the mean absolute error was 0.18 eV (20% of the mean size) in rev-vdW-DF2, 0.33 (37%) in r²SCAN+rVV10, 0.18 (21%) in optB88-vdW and 0.27 (30%) in RPBE. These are too few for a pass.", "A lower arrangement may exist. A fragment that is no step's reactant has seldom had such a start.", "Of 161 random states and tops on covered faces, a search twice as long from another seed found one lower by over 0.1 eV for 29 (18%), by 1.12 eV at most, and only a higher one for 25. It found one for 1 of the 2 that had none.", "In 14 random cases with no spin in the narrower cells, VASP's r²SCAN+rVV10 gave the saddles' heights over their two ends within 0.008 eV of this program's on average (1.0% of their mean size), and 0.04 eV at worst."], "outcome": "The top is a saddle that was converged on DFT's forces, with a negative curvature along its mode. DFT relaxations from its two sides gave the structures before and after it. Those could stop at 0.05 eV/Å, so either may be a shelf and no true minimum. The saddle's mode hardly changes the reacting C–H distance, so it's mainly another motion, such as a turn, a slide or an approach to the slab.", "top_above_the_reactants_eV": {"covered": {"rev-vdW-DF2": 1.51, "r²SCAN+rVV10": 1.44, "optB88-vdW": 1.49, "RPBE": 1.18, "range": "0.33 eV, 23% of their mean size (0.07 eV without RPBE)"}, "clean": {"rev-vdW-DF2": 0.99, "r²SCAN+rVV10": 1.07, "optB88-vdW": 0.95, "RPBE": 0.78}}, "top_above_the_free_molecule_eV": {"covered": {"rev-vdW-DF2": 0.05, "r²SCAN+rVV10": -0.11, "optB88-vdW": 0.05, "RPBE": 0.51, "range": "0.62 eV, 344% of their mean size (0.16 eV without RPBE)", "signs": "differ"}, "clean": {"rev-vdW-DF2": -0.55, "r²SCAN+rVV10": -0.52, "optB88-vdW": -0.49, "RPBE": 0.11}}, "top_above_the_products_eV": {"covered": {"rev-vdW-DF2": 0.97, "r²SCAN+rVV10": 0.79, "optB88-vdW": 1.15, "RPBE": 0.49, "range": "0.66 eV, 78% of their mean size (0.36 eV without RPBE)"}, "clean": {"rev-vdW-DF2": 0.24, "r²SCAN+rVV10": 0.34, "optB88-vdW": 0.16, "RPBE": 0.16}}, "reaction_energy_eV": {"covered": {"rev-vdW-DF2": 0.54, "r²SCAN+rVV10": 0.66, "optB88-vdW": 0.34, "RPBE": 0.69, "range": "0.35 eV, 63% of their mean size (0.32 eV without RPBE)", "signs": "agree"}, "clean": {"rev-vdW-DF2": 0.75, "r²SCAN+rVV10": 0.73, "optB88-vdW": 0.78, "RPBE": 0.63}}, "rise_of_the_top_from_the_clean_face_eV": {"rev-vdW-DF2": 0.6, "r²SCAN+rVV10": 0.41, "optB88-vdW": 0.55, "RPBE": 0.4, "range": "0.20 eV, 41% of their mean size (0.19 eV without RPBE)", "signs": "agree"}, "rates": {"about": "By transition-state theory, at kT/h over the highest in free energy of the top and the two sides, with no tunnelling, diffusion or count of equivalent paths. Where two fragments meet, a constant is per site, and is to be multiplied by both coverages. The adsorbate's atoms vibrate harmonically on a rigid slab, with imaginary modes and those under 50 cm⁻¹ raised to that, which understates the entropy of what is loosely bound. They leave out the layer's own vibrations and the entropy of its arrangements.", "°C": [200, 300, 400], "forward": {"rev-vdW-DF2_zero_point_change_to_the_top_eV": -0.1, "rev-vdW-DF2_prefactor_over_the_top_at_300_°C_per_s": "2.3e+14", "log10_rate_constant_per_s": {"rev-vdW-DF2": [-0.8, 2.0, 4.0], "r²SCAN+rVV10": [-0.1, 2.6, 4.4], "optB88-vdW": [-0.6, 2.2, 4.1], "RPBE": [2.7, 4.9, 6.4], "range": [3.5, 2.9, 2.4], "range_without_RPBE": [0.7, 0.6, 0.4]}}, "backward": {"rev-vdW-DF2_zero_point_change_to_the_top_eV": 0.01, "rev-vdW-DF2_prefactor_over_the_top_at_300_°C_per_s": "1.8e+14", "log10_rate_constant_per_s": {"rev-vdW-DF2": [3.7, 5.7, 7.0], "r²SCAN+rVV10": [5.7, 7.3, 8.4], "optB88-vdW": [1.8, 4.1, 5.7], "RPBE": [8.9, 9.9, 10.7], "range": [7.1, 5.8, 5.0], "range_without_RPBE": [3.9, 3.2, 2.7]}}, "from_the_gas": {"about": "Of an ideal gas that is trapped at every collision, and then either leaves or takes this step, on 15 sites a nm².", "collisions_per_site_and_s_at_10_Pa": [16000.0, 14000.0, 13000.0], "log10_chance_per_collision": {"rev-vdW-DF2": [-3.3, -3.2, -3.0], "r²SCAN+rVV10": [-1.7, -1.8, -1.8], "optB88-vdW": [-3.4, -3.2, -3.1], "RPBE": [-8.3, -7.3, -6.5], "range": [6.6, 5.5, 4.7], "range_without_RPBE": [1.7, 1.4, 1.3]}}}, "in_rev-vdW-DF2": {"apart": {"HCN*": "C to 2 Si; N to 2 Si", "CN*": "C to 3 Si; N to 2 Si", "H*": "H to 1 Si"}, "along_the_path": {"before": {"eV_against_the_top_on_the_structures_mesh": -1.39, "parting_C1–H2_Å": 1.11, "bonded": "C to 1 Si; N to 1 Si"}, "top": {"eV_against_the_top_on_the_structures_mesh": 0.0, "parting_C1–H2_Å": 1.1, "bonded": "N to 1 Si"}, "after": {"eV_against_the_top_on_the_structures_mesh": -0.47, "parting_C1–H2_Å": 2.68, "bonded": "H to 1 Si; N to 1 Si"}}, "at_the_top": {"bonds_to_the_slab_Å": {"N3–Si(l)": [1.84]}, "own_bonds_Å": {"C1–H2": 1.1, "C1–N3": 1.18}, "bader_charge_e": -0.42, "bader_charges_e": {"C1": 0.85, "H2": 0.23, "N3": -1.5}, "work_function_eV": {"the_layer_alone": 4.65, "with_it": 4.25}, "wavenumbers_cm-1": "454i 78 150 238 295 341 642 1909 2991", "structure_Å": "C1 0.00 0.00 4.64; H2 -0.23 1.07 4.75; N3 0.19 -0.98 4.02; Si(l) 0.44 -1.84 2.41"}}, "doubts": ["Some of these results are doubtful; see the notes after them."], "notes_on_the_results": {"doubts": ["CN* moves distant atoms of the slab or the layer by up to 0.45 Å, so its energy may include a change of the face itself.", "H* moves an atom of the slab or the layer by 1.45 Å, so it doesn't simply lie on the face as that was cut.", "The top moves distant atoms of the slab or the layer by up to 1.33 Å, so its energy may include a change of the face itself."]}, "run_times": ["a search for a fragment's layers with the learned potential PET-MAD (104 atoms): 2,033 s on 16 vCPUs (AMD EPYC).", "anneals by molecular dynamics, and relaxations with a learned potential, and not DFT (96 atoms): 96 s on one shared H100.", "relaxations with a learned potential, and not DFT (96 atoms): 3 s on one shared H100.", "rev-vdW-DF2 relaxation of a slab in our DFT code, 5 runs (96 atoms): 106 to 278 s each on 16 vCPUs (AMD EPYC, Intel Xeon).", "rev-vdW-DF2 single point on a slab in our DFT code, with a search for lower electronic states, 4 runs (96 to 99 atoms): 51 to 782 s each on 16 vCPUs (AMD EPYC, Intel Xeon).", "a search for a fragment's poses with the learned potential PET-MAD (99 atoms): 218 s on 16 vCPUs (AMD EPYC).", "a search for a step's saddles with the learned potential PET-MAD, 2 runs (99 atoms): 753 to 1,132 s each on 16 vCPUs (AMD EPYC).", "rev-vdW-DF2 search for a saddle and its ends in our DFT code, with the learned potential PET-MAD choosing the steps (99 atoms): 5,448 s on 16 vCPUs (Intel Xeon).", "r²SCAN+rVV10 single point on a slab in our DFT code, with a search for lower electronic states, 2 runs (96 to 99 atoms): 280 to 282 s each on 16 vCPUs (AMD EPYC, Intel Xeon).", "optB88-vdW single point on a slab in our DFT code, with a search for lower electronic states, 2 runs (96 to 99 atoms): 88 to 106 s each on 16 vCPUs (AMD EPYC, Intel Xeon).", "RPBE single point on a slab in our DFT code, with a search for lower electronic states, 2 runs (96 to 99 atoms): 63 to 100 s each on 16 vCPUs (Intel Xeon).", "rev-vdW-DF2 force constants of an adsorbate by finite differences in our DFT code (99 atoms): 279 s on 16 vCPUs (AMD EPYC)."]}